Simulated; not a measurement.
{"formula": "In4Ti3Br12", "space_group": "Cm", "property": "altermagnetism and spin splitting", "method": {"name": "r²SCAN+U+rVV10 (U = 1.4 eV on Ti)", "program": "dft", "known_error": "Its classing of a given order agreed with a second analysis for all 137 antiferromagnets in our tests, so it is as sure as the calculated order and structure."}, "notes": ["These values belong to the calculated collinear order, which may well not be the real one, and another order would have others.", "The remaining notes are on the crystal's structure and ground state.", "In our tests on five chlorides and bromides, the gap in r²SCAN with a U was up to 1.5 eV too narrow.", "r²SCAN+U+rVV10 can choose the wrong magnetic order, or give one to a crystal that really has none.", "With a U, an order of the d orbitals can distort a crystal far more than it really does."], "caution": "The crystal's structure or ground state is in some doubt; see the notes after the results.", "values": {"is_altermagnet": false, "largest_spin_moment_within_a_sphere_μB": 1.36}, "structure": {"cell": {"a": 12.755, "b": 7.373, "c": 13.015, "beta": 107.67}, "sites": [["In", "2a", 0, 0, 0], ["In", "2a", 0.1678, 0, 0.592], ["In", "2a", 0.3661, 0, 0.2168], ["In", "2a", 0.5978, 0, 0.8242], ["Ti", "2a", 0.6683, 0, 0.1543], ["Ti", "2a", 0.7545, 0, 0.4025], ["Ti", "2a", 0.8483, 0, 0.6638], ["Br", "2a", 0.0516, 0, 0.7786], ["Br", "2a", 0.4691, 0, 0.0314], ["Br", "2a", 0.6409, 0, 0.5419], ["Br", "2a", 0.8754, 0, 0.2713], ["Br", "4b", 0.128, 0.2511, 0.2809], ["Br", "4b", 0.2121, 0.2516, 0.0292], ["Br", "4b", 0.3056, 0.252, 0.7807], ["Br", "4b", 0.3851, 0.2557, 0.5334]], "relaxed_in": "r²SCAN+U+rVV10 (U = 1.4 eV on Ti)", "starting_structure": "a calculated one from the Materials Cloud three-dimensional crystals database, as copied in the data set Massive Atomic Diversity"}, "ground_state": {"method": "r²SCAN+U+rVV10", "program": "dft", "energy_above_hull_meV_per_atom": 3, "magnetic_order": "antiferromagnetic", "kind_of_order_is_decided_in_this_method": false}, "notes_on_the_results": {"notes": ["In the calculated order, spins are parallel out to 3.08 Å, and opposed in all of the Ti2–Ti3 pairs at 3.25 Å. An element's sites are numbered as they come in the structure. The real crystal's pattern can be another.", "It isn't an altermagnet, since a translation takes one spin's atoms to the other's, which makes the two spins' bands the same at every k-point. None of the orders that were searched is one.", "The remaining notes are on the crystal's structure and ground state.", "The crystal's relaxation began in space group R-3m with 19 atoms in the primitive cell, and didn't keep that symmetry.", "The magnetic order is undecided, since the lowest states are too close to rank with confidence.", "The gap depends on the order: in r²SCAN+U+rVV10 and on the same k-points, another state, with a net moment of 2.0 μB per formula unit, has a gap that is 0.12 eV narrower."]}}